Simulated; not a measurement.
{"formula": "ZrTiPd2Cu2In2", "space_group": "P-4m2", "property": "electric field gradients and quadrupole couplings", "method": {"name": "r²SCAN", "program": "our DFT code", "known_error": "In our tests on 74 crystals, 83 quadrupole couplings of various elements lay typically 10% from the measured ones, and within 25% four times in five, though small ones can be far off."}, "notes": ["The gradients are for atoms at rest. Vzz is the tensor's principal value of largest size. A coupling is the size of eQVzz/h, for the isotope's tabulated quadrupole moment Q (Stone, IAEA, INDC(NDS)-0833, 2021). A site's number counts its element's sites in the structure's order.", "Spin–orbit coupling is left out, which can move the gradients at and beside In. In our tests it moved some heavy elements' by next to nothing, and Bi's in Bi₂Se₃ by over half.", "The gradient at Pd is what is left of large parts that cancel. In our repeats of gradients over 0.3 × 10²¹ V/m² that passed our other checks, our DFT code's and VASP's sizes differed by over a quarter at 3 of 36 sites of Pd and 12 of 55 of Pt."], "caution": "Some of these results are doubtful; see the notes after them.", "values": {"sites": {"Zr": {"Vzz_1e21_V_per_m2": -0.89, "asymmetry": 0.0, "isotope": "91Zr", "quadrupole_coupling_size_MHz": 3.77, "highest_NQR_line_MHz": 1.13}, "Ti": {"Vzz_1e21_V_per_m2": 0.66, "asymmetry": 0.0, "isotope": "49Ti", "quadrupole_coupling_size_MHz": 3.92, "highest_NQR_line_MHz": 0.841}, "Pd": {"Vzz_1e21_V_per_m2": 0.5, "asymmetry": 0.52, "isotope": "105Pd", "quadrupole_coupling_size_MHz": 8.05, "highest_NQR_line_MHz": 2.3}, "Cu": {"Vzz_1e21_V_per_m2": 0.63, "asymmetry": 0.8, "Vzz_axis": "at right angles to c", "isotope": "63Cu", "quadrupole_coupling_size_MHz": 3.35, "highest_NQR_line_MHz": 1.84}, "In1": {"Vzz_1e21_V_per_m2": 2.59, "asymmetry": 0.0, "isotope": "115In", "quadrupole_coupling_size_MHz": 48.3, "highest_NQR_line_MHz": 8.06}, "In2": {"Vzz_1e21_V_per_m2": -1.65, "asymmetry": 0.0, "isotope": "115In", "quadrupole_coupling_size_MHz": 30.8, "highest_NQR_line_MHz": 5.14}}}, "structure": {"cell": {"a": 4.519, "c": 6.431}, "sites": [["Zr", "1a", 0, 0, 0], ["Ti", "1c", 0.5, 0.5, 0.5], ["Pd", "2g", 0, 0.5, 0.2605], ["Cu", "2g", 0, 0.5, 0.7349], ["In", "1b", 0.5, 0.5, 0], ["In", "1d", 0, 0, 0.5]], "relaxed_in": "r²SCAN", "starting_structure": "a calculated one from the Open Quantum Materials Database"}, "ground_state": {"method": "r²SCAN", "program": "our DFT code", "energy_above_hull_meV_per_atom": 11, "magnetic_order": "none"}, "notes_on_the_results": {"notes": ["By Löwdin's projections, Cu's d orbitals hold 9.72 electrons, and dxy + dx²−y² − (dxz + dyz)/2 − dz² is 0.00, with z along the axis of Vzz. These counts move charge from anions to cations, so they compare only between sites with like neighbours, and to about 0.03 electron. A positive imbalance makes Vzz more positive, but uneven p orbitals, which aren't counted, often outweigh it.", "At Zr, Ti, Pd, In1 and In2, a coarser mesh of k-points may change the gradient by up to a quarter, or by 0.04 × 10²¹ V/m² where it is small."]}, "run_times": {"this_property": ["Our DFT code, r²SCAN single point with electric field gradients (8 atoms, 2,916 k-points): 33 s on 16 vCPUs (AMD EPYC).", "Our DFT code, r²SCAN single point with electric field gradients (8 atoms, 1,372 k-points): 44 s on 4 vCPUs (AMD EPYC).", "Our DFT code, r²SCAN single point (8 atoms, 640 k-points): 41 s on 4 vCPUs (AMD EPYC).", "Together these used 14 vCPU-minutes."]}}